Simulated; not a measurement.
{"formula": "Ag7SeS2F2", "space_group": "Imm2", "property": "electric field gradients and quadrupole couplings", "method": {"name": "r²SCAN", "program": "dft", "known_error": "In our tests on 74 crystals, 83 quadrupole couplings of various elements lay typically 10% from the measured ones, and within 25% four times in five, though small ones can be far off."}, "notes": ["The gradients are for atoms at rest. Vzz is the tensor's principal value of largest size. A coupling is the size of eQVzz/h, for the isotope's tabulated quadrupole moment Q (Stone, IAEA, INDC(NDS)-0833, 2021). A site's number counts its element's sites in the structure's order."], "caution": "Some of these results are doubtful; see the notes after them.", "values": {"sites": {"Ag1": {"Vzz_1e21_V_per_m2": 2.28, "asymmetry": 0.68}, "Ag2": {"Vzz_1e21_V_per_m2": 13.2, "asymmetry": 0.93}, "Ag3": {"Vzz_1e21_V_per_m2": -2.77, "asymmetry": 0.59}, "Ag4": {"Vzz_1e21_V_per_m2": 12.1, "asymmetry": 0.56}, "Se": {"Vzz_1e21_V_per_m2": -15.9, "asymmetry": 0.01}, "S": {"Vzz_1e21_V_per_m2": 2.32, "asymmetry": 0.6, "Vzz_axis": "at 26° to its shortest bond (to Ag)", "isotope": "33S", "quadrupole_coupling_size_MHz": 3.89, "highest_NQR_line_MHz": 2.06}, "F": {"Vzz_1e21_V_per_m2": -1.39, "asymmetry": 0.29}}}, "structure": {"cell": {"a": 3.842, "b": 26.617, "c": 4.705}, "sites": [["Ag", "2a", 0, 0, 0], ["Ag", "4d", 0, 0.1446, 0.4338], ["Ag", "4d", 0, 0.21, 0.9248], ["Ag", "4d", 0, 0.4288, 0.2341], ["Se", "2b", 0, 0.5, 0.8809], ["S", "4d", 0, 0.118, 0.9374], ["F", "4d", 0, 0.2397, 0.4217]], "relaxed_in": "r²SCAN", "starting_structure": "a calculated one from the Alexandria database"}, "ground_state": {"method": "r²SCAN", "program": "dft", "energy_above_hull_meV_per_atom": 77, "magnetic_order": "none"}, "notes_on_the_results": {"notes": ["By Löwdin's projections, S's p orbital along the axis of Vzz holds 1.60 electrons, and the two across it 1.64 each on average. These counts move charge from anions to cations, so they compare only between sites with like neighbours, and to about 0.03 electron. In our tests an imbalance of under 0.2 electron followed the gradient poorly.", "At Ag1, Ag2, Ag3, Ag4, Se and F, a coarser mesh of k-points may change the gradient by up to a quarter, or by 0.04 × 10²¹ V/m² where it is small.", "Where the asymmetry is near 1, Vzz's sign and axis say little.", "The remaining notes are on the crystal's structure and ground state.", "The crystal's relaxation moved far from the starting structure."]}, "run_times": {"this_property": ["r²SCAN single point with electric field gradients, 2 runs (12 atoms): 32 s (392 k-points) and 39 s (784 k-points) on 16 vCPUs (Intel Xeon).", "r²SCAN single point (12 atoms, 392 k-points): 32 s on 16 vCPUs (Intel Xeon).", "Together these used 27 vCPU-minutes."]}}